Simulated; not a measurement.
{"series": "interstitial H beside site 237 in a stack of HfO₂/SiO₂ on Si(001), and in stacks of the same bonding, by the channel's share of Ge", "what_changes": "the channel's share of Ge", "about": "These values are gathered from the members' own records, and the series may have further members that aren't given here. A pair of members is compared in the methods that have both. The methods disagree on it if two put it in opposite orders, each by more than any stated margin, and it's otherwise too close to tell if one is within that margin. Signs are counted likewise. A percentage is null where the mean size is within the margin. Agreement between methods doesn't show that they're right.", "quantities": [{"quantity": "the formation energy of charge +1, in eV, with atoms exchanged with their elements and the Fermi level at the valence edge that each member names", "methods_and_checks": ["Plane-wave PAW DFT, with waves that fade out about a cutoff of 510 eV and end at 561, the one k-point (¼, ¼, ¼) and 0.01 eV of Gaussian smearing. The meta-GGA r²SCAN and the screened hybrid HSE06 each relaxed all the atoms, at a fixed lattice. Each cell is a periodic stack of 200 to 350 atoms or so, and a charge's images are corrected for in a model of layered dielectrics. Each charge has the lowest form that a search found near that site with the charge kept at the defect. Where a level lies outside the stack's gap, one of its charges is only metastable, and may lie several eV over a form that gives its carrier to the bands. A layer's band edges are calculated apart, in the same functional on a k-mesh, and lined up by the potential at its inner atoms. They are the bulk material's, and lack a thin layer's confinement, though a monolayer's are those of the lone sheet. A crystal's have r²SCAN's shift from spin–orbit coupling, which nothing else has, and a glass's lie in the tails of its bands. Against 10 measured levels of dangling bonds at Si and SiC under SiO₂, HSE06 was 0.58 eV off on average (28% of the gap). That failed our check, as it did no better between like cases than predicting no change. On Si its +1/0 levels were on average 0.31 eV too low (28%), and its 0/−1 levels 0.13 eV too high (12%). On SiC those of a C adatom over a second-layer C, which may not be the measured centre, were 2.01 eV too high (62%). Against 46 measured levels of main-group defects in bulk crystals, placed in the middle of such stacks' channels, HSE06 gave a value for 43, and was 0.13 eV off on average (7% of the gap). That missed our marks, but beat predicting no change between like cases. Against 24 measured levels of transition metals placed likewise, HSE06 was 0.18 eV off on average (13% of the gap). That passed our check. Against 9 measured levels in insulators, which are less surely assigned, HSE06 gave a value for 7, and was 0.54 eV off on average (8% of the insulator's calculated gap), mostly too low. That missed our marks, but beat predicting no change between like cases. Against 36 measured valence offsets at insulators, HSE06 was 0.73 eV off on average (36% of their size), mostly too low. That missed our marks, but beat predicting no change between like cases. HSE06's isotropic hyperfine couplings were a median of 22% from 9 measured ones. That missed our marks, but beat predicting no change between like cases."], "members": [{"member": "0%: interstitial H, 1.3 Å into the amorphous SiO₂ from interface 1, the upper (001) face of Si under SiO₂ (started beside O237), from the valence edge of Si", "note": "In HSE06's charge +1 and 0 the defect's rebonding has left Si83 short of a bond, about 5 Å away and 2.0 Å into the Si from interface 1, the upper (001) face of Si under SiO₂. In charge 0 an unpaired electron is centred there. A carrier on such an atom counts as staying at the defect, but the place given doesn't follow it there. A cell of twice the area moves HSE06's energy of charge +1 by +0.20 eV, so the values aren't converged to better than that.", "HSE06": 0.9, "r²SCAN": 0.91}, {"member": "25%: interstitial H, 1.3 Å into the amorphous SiO₂ from interface 1, the upper (001) face of Si₀.₇₅Ge₀.₂₅ under SiO₂ (started beside O237), from the valence edge of Si₀.₇₅Ge₀.₂₅", "note": "In HSE06's charge +1 and 0 the defect's rebonding has left Si83 short of a bond, about 5 Å away and 2.0 Å into the Si₀.₇₅Ge₀.₂₅ from interface 1, the upper (001) face of Si₀.₇₅Ge₀.₂₅ under SiO₂. In charge 0 an unpaired electron is centred there. A carrier on such an atom counts as staying at the defect, but the place given doesn't follow it there. A cell of twice the area moves HSE06's energy of charge +1 by +0.23 eV, so the values aren't converged to better than that.", "r²SCAN": 1.04}, {"member": "50%: interstitial H, 1.3 Å into the amorphous SiO₂ from interface 1, the upper (001) face of Si₀.₅Ge₀.₅ under SiO₂ (started beside O237), from the valence edge of Si₀.₅Ge₀.₅", "note": "In HSE06's charge +1 and 0 the defect's rebonding has left Ge83 short of a bond, about 5 Å away and 2.0 Å into the Si₀.₅Ge₀.₅ from interface 1, the upper (001) face of Si₀.₅Ge₀.₅ under SiO₂. In charge 0 an unpaired electron is centred there. A carrier on such an atom counts as staying at the defect, but the place given doesn't follow it there. A cell of twice the area moves HSE06's energy of charge +1 by +0.29 eV, so the values aren't converged to better than that.", "HSE06": 0.91, "HISS": 0.93, "r²SCAN": 0.88}]}, {"quantity": "the formation energy of charge 0, in eV, with atoms exchanged with their elements", "methods_and_checks": ["Plane-wave PAW DFT, with waves that fade out about a cutoff of 510 eV and end at 561, the one k-point (¼, ¼, ¼) and 0.01 eV of Gaussian smearing. The meta-GGA r²SCAN and the screened hybrid HSE06 each relaxed all the atoms, at a fixed lattice. Each cell is a periodic stack of 200 to 350 atoms or so, and a charge's images are corrected for in a model of layered dielectrics. Each charge has the lowest form that a search found near that site with the charge kept at the defect. Where a level lies outside the stack's gap, one of its charges is only metastable, and may lie several eV over a form that gives its carrier to the bands. A layer's band edges are calculated apart, in the same functional on a k-mesh, and lined up by the potential at its inner atoms. They are the bulk material's, and lack a thin layer's confinement, though a monolayer's are those of the lone sheet. A crystal's have r²SCAN's shift from spin–orbit coupling, which nothing else has, and a glass's lie in the tails of its bands. Against 10 measured levels of dangling bonds at Si and SiC under SiO₂, HSE06 was 0.58 eV off on average (28% of the gap). That failed our check, as it did no better between like cases than predicting no change. On Si its +1/0 levels were on average 0.31 eV too low (28%), and its 0/−1 levels 0.13 eV too high (12%). On SiC those of a C adatom over a second-layer C, which may not be the measured centre, were 2.01 eV too high (62%). Against 46 measured levels of main-group defects in bulk crystals, placed in the middle of such stacks' channels, HSE06 gave a value for 43, and was 0.13 eV off on average (7% of the gap). That missed our marks, but beat predicting no change between like cases. Against 24 measured levels of transition metals placed likewise, HSE06 was 0.18 eV off on average (13% of the gap). That passed our check. Against 9 measured levels in insulators, which are less surely assigned, HSE06 gave a value for 7, and was 0.54 eV off on average (8% of the insulator's calculated gap), mostly too low. That missed our marks, but beat predicting no change between like cases. Against 36 measured valence offsets at insulators, HSE06 was 0.73 eV off on average (36% of their size), mostly too low. That missed our marks, but beat predicting no change between like cases. HSE06's isotropic hyperfine couplings were a median of 22% from 9 measured ones. That missed our marks, but beat predicting no change between like cases."], "members": [{"member": "0%: interstitial H, 1.3 Å into the amorphous SiO₂ from interface 1, the upper (001) face of Si under SiO₂ (started beside O237), from the valence edge of Si", "note": "In HSE06's charge +1 and 0 the defect's rebonding has left Si83 short of a bond, about 5 Å away and 2.0 Å into the Si from interface 1, the upper (001) face of Si under SiO₂. In charge 0 an unpaired electron is centred there. A carrier on such an atom counts as staying at the defect, but the place given doesn't follow it there. A cell of twice the area moves HSE06's energy of charge +1 by +0.20 eV, so the values aren't converged to better than that.", "HSE06": 1.2, "HISS": 1.2, "r²SCAN": 1.05}, {"member": "25%: interstitial H, 1.3 Å into the amorphous SiO₂ from interface 1, the upper (001) face of Si₀.₇₅Ge₀.₂₅ under SiO₂ (started beside O237), from the valence edge of Si₀.₇₅Ge₀.₂₅", "note": "In HSE06's charge +1 and 0 the defect's rebonding has left Si83 short of a bond, about 5 Å away and 2.0 Å into the Si₀.₇₅Ge₀.₂₅ from interface 1, the upper (001) face of Si₀.₇₅Ge₀.₂₅ under SiO₂. In charge 0 an unpaired electron is centred there. A carrier on such an atom counts as staying at the defect, but the place given doesn't follow it there. A cell of twice the area moves HSE06's energy of charge +1 by +0.23 eV, so the values aren't converged to better than that.", "HSE06": 1.21, "HISS": 1.21, "r²SCAN": 1.05}, {"member": "50%: interstitial H, 1.3 Å into the amorphous SiO₂ from interface 1, the upper (001) face of Si₀.₅Ge₀.₅ under SiO₂ (started beside O237), from the valence edge of Si₀.₅Ge₀.₅", "note": "In HSE06's charge +1 and 0 the defect's rebonding has left Ge83 short of a bond, about 5 Å away and 2.0 Å into the Si₀.₅Ge₀.₅ from interface 1, the upper (001) face of Si₀.₅Ge₀.₅ under SiO₂. In charge 0 an unpaired electron is centred there. A carrier on such an atom counts as staying at the defect, but the place given doesn't follow it there. A cell of twice the area moves HSE06's energy of charge +1 by +0.29 eV, so the values aren't converged to better than that.", "HSE06": 0.96, "HISS": 1.01, "r²SCAN": 0.82}], "agreement": {"margin": 0.05, "all methods": {"on_each_member's_sign": {"agree": 3, "disagree": 0}, "on_each_pair's_order": {"agree": 2, "disagree": 0, "too_close_to_tell": 1}}, "HISS against HSE06": {"on_each_member's_sign": {"agree": 3, "disagree": 0}, "on_each_pair's_order": {"agree": 2, "disagree": 0, "too_close_to_tell": 1}, "mean_difference": 0.0167, "mean_absolute_difference_as_percent_of_the_mean_size": 1.5, "mean_absolute_difference_in_changes_between_members_as_percent_of_their_mean_size": 20.0}, "r²SCAN against HSE06": {"on_each_member's_sign": {"agree": 3, "disagree": 0}, "on_each_pair's_order": {"agree": 2, "disagree": 0, "too_close_to_tell": 1}, "mean_difference": -0.15, "mean_absolute_difference_as_percent_of_the_mean_size": 13.4, "mean_absolute_difference_in_changes_between_members_as_percent_of_their_mean_size": 8.0}}}, {"quantity": "the formation energy of charge −1, in eV, with atoms exchanged with their elements and the Fermi level at the valence edge that each member names", "methods_and_checks": ["Plane-wave PAW DFT, with waves that fade out about a cutoff of 510 eV and end at 561, the one k-point (¼, ¼, ¼) and 0.01 eV of Gaussian smearing. The meta-GGA r²SCAN and the screened hybrid HSE06 each relaxed all the atoms, at a fixed lattice. Each cell is a periodic stack of 200 to 350 atoms or so, and a charge's images are corrected for in a model of layered dielectrics. Each charge has the lowest form that a search found near that site with the charge kept at the defect. Where a level lies outside the stack's gap, one of its charges is only metastable, and may lie several eV over a form that gives its carrier to the bands. A layer's band edges are calculated apart, in the same functional on a k-mesh, and lined up by the potential at its inner atoms. They are the bulk material's, and lack a thin layer's confinement, though a monolayer's are those of the lone sheet. A crystal's have r²SCAN's shift from spin–orbit coupling, which nothing else has, and a glass's lie in the tails of its bands. Against 10 measured levels of dangling bonds at Si and SiC under SiO₂, HSE06 was 0.58 eV off on average (28% of the gap). That failed our check, as it did no better between like cases than predicting no change. On Si its +1/0 levels were on average 0.31 eV too low (28%), and its 0/−1 levels 0.13 eV too high (12%). On SiC those of a C adatom over a second-layer C, which may not be the measured centre, were 2.01 eV too high (62%). Against 46 measured levels of main-group defects in bulk crystals, placed in the middle of such stacks' channels, HSE06 gave a value for 43, and was 0.13 eV off on average (7% of the gap). That missed our marks, but beat predicting no change between like cases. Against 24 measured levels of transition metals placed likewise, HSE06 was 0.18 eV off on average (13% of the gap). That passed our check. Against 9 measured levels in insulators, which are less surely assigned, HSE06 gave a value for 7, and was 0.54 eV off on average (8% of the insulator's calculated gap), mostly too low. That missed our marks, but beat predicting no change between like cases. Against 36 measured valence offsets at insulators, HSE06 was 0.73 eV off on average (36% of their size), mostly too low. That missed our marks, but beat predicting no change between like cases. HSE06's isotropic hyperfine couplings were a median of 22% from 9 measured ones. That missed our marks, but beat predicting no change between like cases."], "members": [{"member": "0%: interstitial H, 2.2 Å into the amorphous SiO₂ from interface 1, the upper (001) face of Si under SiO₂ (started beside O237), from the valence edge of Si", "note": "In HSE06's charge +1 and 0 the defect's rebonding has left Si83 short of a bond, about 5 Å away and 2.0 Å into the Si from interface 1, the upper (001) face of Si under SiO₂. In charge 0 an unpaired electron is centred there. A carrier on such an atom counts as staying at the defect, but the place given doesn't follow it there. A cell of twice the area moves HSE06's energy of charge +1 by +0.20 eV, so the values aren't converged to better than that.", "HSE06": 1.39, "HISS": 1.61, "r²SCAN": 1.1}, {"member": "25%: interstitial H, 2.2 Å into the amorphous SiO₂ from interface 1, the upper (001) face of Si₀.₇₅Ge₀.₂₅ under SiO₂ (started beside O237), from the valence edge of Si₀.₇₅Ge₀.₂₅", "note": "In HSE06's charge +1 and 0 the defect's rebonding has left Si83 short of a bond, about 5 Å away and 2.0 Å into the Si₀.₇₅Ge₀.₂₅ from interface 1, the upper (001) face of Si₀.₇₅Ge₀.₂₅ under SiO₂. In charge 0 an unpaired electron is centred there. A carrier on such an atom counts as staying at the defect, but the place given doesn't follow it there. A cell of twice the area moves HSE06's energy of charge +1 by +0.23 eV, so the values aren't converged to better than that.", "HSE06": 1.13, "HISS": 1.32, "r²SCAN": 0.86}, {"member": "50%: interstitial H, 2.2 Å into the amorphous SiO₂ from interface 1, the upper (001) face of Si₀.₅Ge₀.₅ under SiO₂ (started beside O237), from the valence edge of Si₀.₅Ge₀.₅", "note": "In HSE06's charge +1 and 0 the defect's rebonding has left Ge83 short of a bond, about 5 Å away and 2.0 Å into the Si₀.₅Ge₀.₅ from interface 1, the upper (001) face of Si₀.₅Ge₀.₅ under SiO₂. In charge 0 an unpaired electron is centred there. A carrier on such an atom counts as staying at the defect, but the place given doesn't follow it there. A cell of twice the area moves HSE06's energy of charge +1 by +0.29 eV, so the values aren't converged to better than that.", "HSE06": 0.85, "HISS": 1.02, "r²SCAN": 0.6}], "agreement": {"margin": 0.05, "all methods": {"on_each_member's_sign": {"agree": 3, "disagree": 0}, "on_each_pair's_order": {"agree": 3, "disagree": 0}}, "HISS against HSE06": {"on_each_member's_sign": {"agree": 3, "disagree": 0}, "on_each_pair's_order": {"agree": 3, "disagree": 0}, "mean_difference": 0.193, "mean_absolute_difference_as_percent_of_the_mean_size": 17.2, "mean_absolute_difference_in_changes_between_members_as_percent_of_their_mean_size": 9.3}, "r²SCAN against HSE06": {"on_each_member's_sign": {"agree": 3, "disagree": 0}, "on_each_pair's_order": {"agree": 3, "disagree": 0}, "mean_difference": -0.27, "mean_absolute_difference_as_percent_of_the_mean_size": 24.0, "mean_absolute_difference_in_changes_between_members_as_percent_of_their_mean_size": 7.4}}}, {"quantity": "the level +1/0, in eV over the valence edge that each member names", "methods_and_checks": ["Plane-wave PAW DFT, with waves that fade out about a cutoff of 510 eV and end at 561, the one k-point (¼, ¼, ¼) and 0.01 eV of Gaussian smearing. The meta-GGA r²SCAN and the screened hybrid HSE06 each relaxed all the atoms, at a fixed lattice. Each cell is a periodic stack of 200 to 350 atoms or so, and a charge's images are corrected for in a model of layered dielectrics. Each charge has the lowest form that a search found near that site with the charge kept at the defect. Where a level lies outside the stack's gap, one of its charges is only metastable, and may lie several eV over a form that gives its carrier to the bands. A layer's band edges are calculated apart, in the same functional on a k-mesh, and lined up by the potential at its inner atoms. They are the bulk material's, and lack a thin layer's confinement, though a monolayer's are those of the lone sheet. A crystal's have r²SCAN's shift from spin–orbit coupling, which nothing else has, and a glass's lie in the tails of its bands. Against 10 measured levels of dangling bonds at Si and SiC under SiO₂, HSE06 was 0.58 eV off on average (28% of the gap). That failed our check, as it did no better between like cases than predicting no change. On Si its +1/0 levels were on average 0.31 eV too low (28%), and its 0/−1 levels 0.13 eV too high (12%). On SiC those of a C adatom over a second-layer C, which may not be the measured centre, were 2.01 eV too high (62%). Against 46 measured levels of main-group defects in bulk crystals, placed in the middle of such stacks' channels, HSE06 gave a value for 43, and was 0.13 eV off on average (7% of the gap). That missed our marks, but beat predicting no change between like cases. Against 24 measured levels of transition metals placed likewise, HSE06 was 0.18 eV off on average (13% of the gap). That passed our check. Against 9 measured levels in insulators, which are less surely assigned, HSE06 gave a value for 7, and was 0.54 eV off on average (8% of the insulator's calculated gap), mostly too low. That missed our marks, but beat predicting no change between like cases. Against 36 measured valence offsets at insulators, HSE06 was 0.73 eV off on average (36% of their size), mostly too low. That missed our marks, but beat predicting no change between like cases. HSE06's isotropic hyperfine couplings were a median of 22% from 9 measured ones. That missed our marks, but beat predicting no change between like cases."], "members": [{"member": "0%: interstitial H, in charge +1, 1.3 Å into the amorphous SiO₂ from interface 1, the upper (001) face of Si under SiO₂; in charge 0, 1.3 Å into the amorphous SiO₂ from interface 1, the upper (001) face of Si under SiO₂ (started beside O237), from the valence edge of Si", "note": "In HSE06 these two charges are never the lowest together. In HSE06's charge +1 and 0 the defect's rebonding has left Si83 short of a bond, about 5 Å away and 2.0 Å into the Si from interface 1, the upper (001) face of Si under SiO₂. In charge 0 an unpaired electron is centred there. A carrier on such an atom counts as staying at the defect, but the place given doesn't follow it there. A cell of twice the area moves HSE06's energy of charge +1 by +0.20 eV, so the values aren't converged to better than that.", "HSE06": 0.3, "TASK": 0.18}, {"member": "25%: interstitial H, in charge +1, 1.3 Å into the amorphous SiO₂ from interface 1, the upper (001) face of Si₀.₇₅Ge₀.₂₅ under SiO₂; in charge 0, 1.3 Å into the amorphous SiO₂ from interface 1, the upper (001) face of Si₀.₇₅Ge₀.₂₅ under SiO₂ (started beside O237), from the valence edge of Si₀.₇₅Ge₀.₂₅", "note": "In HSE06 these two charges are never the lowest together. In HSE06's charge +1 and 0 the defect's rebonding has left Si83 short of a bond, about 5 Å away and 2.0 Å into the Si₀.₇₅Ge₀.₂₅ from interface 1, the upper (001) face of Si₀.₇₅Ge₀.₂₅ under SiO₂. In charge 0 an unpaired electron is centred there. A carrier on such an atom counts as staying at the defect, but the place given doesn't follow it there. A cell of twice the area moves HSE06's energy of charge +1 by +0.23 eV, so the values aren't converged to better than that.", "HSE06": 0.1, "TASK": 0.03, "r²SCAN": 0.01}, {"member": "50%: interstitial H, in charge +1, 1.3 Å into the amorphous SiO₂ from interface 1, the upper (001) face of Si₀.₅Ge₀.₅ under SiO₂; in charge 0, 1.3 Å into the amorphous SiO₂ from interface 1, the upper (001) face of Si₀.₅Ge₀.₅ under SiO₂ (started beside O237), from the valence edge of Si₀.₅Ge₀.₅", "note": "In HSE06 these two charges are never the lowest together. In HSE06's charge +1 and 0 the defect's rebonding has left Ge83 short of a bond, about 5 Å away and 2.0 Å into the Si₀.₅Ge₀.₅ from interface 1, the upper (001) face of Si₀.₅Ge₀.₅ under SiO₂. In charge 0 an unpaired electron is centred there. A carrier on such an atom counts as staying at the defect, but the place given doesn't follow it there. A cell of twice the area moves HSE06's energy of charge +1 by +0.29 eV, so the values aren't converged to better than that.", "HSE06": 0.05, "HISS": 0.09, "TASK": -0.05, "r²SCAN": -0.06}]}, {"quantity": "the level +1/−1, in eV over the valence edge that each member names", "methods_and_checks": ["Plane-wave PAW DFT, with waves that fade out about a cutoff of 510 eV and end at 561, the one k-point (¼, ¼, ¼) and 0.01 eV of Gaussian smearing. The meta-GGA r²SCAN and the screened hybrid HSE06 each relaxed all the atoms, at a fixed lattice. Each cell is a periodic stack of 200 to 350 atoms or so, and a charge's images are corrected for in a model of layered dielectrics. Each charge has the lowest form that a search found near that site with the charge kept at the defect. Where a level lies outside the stack's gap, one of its charges is only metastable, and may lie several eV over a form that gives its carrier to the bands. A layer's band edges are calculated apart, in the same functional on a k-mesh, and lined up by the potential at its inner atoms. They are the bulk material's, and lack a thin layer's confinement, though a monolayer's are those of the lone sheet. A crystal's have r²SCAN's shift from spin–orbit coupling, which nothing else has, and a glass's lie in the tails of its bands. Against 10 measured levels of dangling bonds at Si and SiC under SiO₂, HSE06 was 0.58 eV off on average (28% of the gap). That failed our check, as it did no better between like cases than predicting no change. On Si its +1/0 levels were on average 0.31 eV too low (28%), and its 0/−1 levels 0.13 eV too high (12%). On SiC those of a C adatom over a second-layer C, which may not be the measured centre, were 2.01 eV too high (62%). Against 46 measured levels of main-group defects in bulk crystals, placed in the middle of such stacks' channels, HSE06 gave a value for 43, and was 0.13 eV off on average (7% of the gap). That missed our marks, but beat predicting no change between like cases. Against 24 measured levels of transition metals placed likewise, HSE06 was 0.18 eV off on average (13% of the gap). That passed our check. Against 9 measured levels in insulators, which are less surely assigned, HSE06 gave a value for 7, and was 0.54 eV off on average (8% of the insulator's calculated gap), mostly too low. That missed our marks, but beat predicting no change between like cases. Against 36 measured valence offsets at insulators, HSE06 was 0.73 eV off on average (36% of their size), mostly too low. That missed our marks, but beat predicting no change between like cases. HSE06's isotropic hyperfine couplings were a median of 22% from 9 measured ones. That missed our marks, but beat predicting no change between like cases."], "members": [{"member": "0%: interstitial H, in charge +1, 1.3 Å into the amorphous SiO₂ from interface 1, the upper (001) face of Si under SiO₂; in charge −1, 2.2 Å into the amorphous SiO₂ from interface 1, the upper (001) face of Si under SiO₂ (started beside O237), from the valence edge of Si", "note": "In HSE06's charge +1 and 0 the defect's rebonding has left Si83 short of a bond, about 5 Å away and 2.0 Å into the Si from interface 1, the upper (001) face of Si under SiO₂. In charge 0 an unpaired electron is centred there. A carrier on such an atom counts as staying at the defect, but the place given doesn't follow it there. A cell of twice the area moves HSE06's energy of charge +1 by +0.20 eV, so the values aren't converged to better than that.", "HSE06": 0.24, "HISS": 0.39, "r²SCAN": 0.09}, {"member": "25%: interstitial H, in charge +1, 1.3 Å into the amorphous SiO₂ from interface 1, the upper (001) face of Si₀.₇₅Ge₀.₂₅ under SiO₂; in charge −1, 2.2 Å into the amorphous SiO₂ from interface 1, the upper (001) face of Si₀.₇₅Ge₀.₂₅ under SiO₂ (started beside O237), from the valence edge of Si₀.₇₅Ge₀.₂₅", "note": "In HSE06's charge +1 and 0 the defect's rebonding has left Si83 short of a bond, about 5 Å away and 2.0 Å into the Si₀.₇₅Ge₀.₂₅ from interface 1, the upper (001) face of Si₀.₇₅Ge₀.₂₅ under SiO₂. In charge 0 an unpaired electron is centred there. A carrier on such an atom counts as staying at the defect, but the place given doesn't follow it there. A cell of twice the area moves HSE06's energy of charge +1 by +0.23 eV, so the values aren't converged to better than that.", "HSE06": 0.01, "HISS": 0.12, "TASK": -0.09, "r²SCAN": -0.09}, {"member": "50%: interstitial H, in charge +1, 1.3 Å into the amorphous SiO₂ from interface 1, the upper (001) face of Si₀.₅Ge₀.₅ under SiO₂; in charge −1, 2.2 Å into the amorphous SiO₂ from interface 1, the upper (001) face of Si₀.₅Ge₀.₅ under SiO₂ (started beside O237), from the valence edge of Si₀.₅Ge₀.₅", "note": "In HSE06's charge +1 and 0 the defect's rebonding has left Ge83 short of a bond, about 5 Å away and 2.0 Å into the Si₀.₅Ge₀.₅ from interface 1, the upper (001) face of Si₀.₅Ge₀.₅ under SiO₂. In charge 0 an unpaired electron is centred there. A carrier on such an atom counts as staying at the defect, but the place given doesn't follow it there. A cell of twice the area moves HSE06's energy of charge +1 by +0.29 eV, so the values aren't converged to better than that.", "HSE06": -0.03, "HISS": 0.05, "r²SCAN": -0.14}]}, {"quantity": "the level 0/−1, in eV over the valence edge that each member names", "methods_and_checks": ["Plane-wave PAW DFT, with waves that fade out about a cutoff of 510 eV and end at 561, the one k-point (¼, ¼, ¼) and 0.01 eV of Gaussian smearing. The meta-GGA r²SCAN and the screened hybrid HSE06 each relaxed all the atoms, at a fixed lattice. Each cell is a periodic stack of 200 to 350 atoms or so, and a charge's images are corrected for in a model of layered dielectrics. Each charge has the lowest form that a search found near that site with the charge kept at the defect. Where a level lies outside the stack's gap, one of its charges is only metastable, and may lie several eV over a form that gives its carrier to the bands. A layer's band edges are calculated apart, in the same functional on a k-mesh, and lined up by the potential at its inner atoms. They are the bulk material's, and lack a thin layer's confinement, though a monolayer's are those of the lone sheet. A crystal's have r²SCAN's shift from spin–orbit coupling, which nothing else has, and a glass's lie in the tails of its bands. Against 10 measured levels of dangling bonds at Si and SiC under SiO₂, HSE06 was 0.58 eV off on average (28% of the gap). That failed our check, as it did no better between like cases than predicting no change. On Si its +1/0 levels were on average 0.31 eV too low (28%), and its 0/−1 levels 0.13 eV too high (12%). On SiC those of a C adatom over a second-layer C, which may not be the measured centre, were 2.01 eV too high (62%). Against 46 measured levels of main-group defects in bulk crystals, placed in the middle of such stacks' channels, HSE06 gave a value for 43, and was 0.13 eV off on average (7% of the gap). That missed our marks, but beat predicting no change between like cases. Against 24 measured levels of transition metals placed likewise, HSE06 was 0.18 eV off on average (13% of the gap). That passed our check. Against 9 measured levels in insulators, which are less surely assigned, HSE06 gave a value for 7, and was 0.54 eV off on average (8% of the insulator's calculated gap), mostly too low. That missed our marks, but beat predicting no change between like cases. Against 36 measured valence offsets at insulators, HSE06 was 0.73 eV off on average (36% of their size), mostly too low. That missed our marks, but beat predicting no change between like cases. HSE06's isotropic hyperfine couplings were a median of 22% from 9 measured ones. That missed our marks, but beat predicting no change between like cases."], "members": [{"member": "0%: interstitial H, in charge 0, 1.3 Å into the amorphous SiO₂ from interface 1, the upper (001) face of Si under SiO₂; in charge −1, 2.2 Å into the amorphous SiO₂ from interface 1, the upper (001) face of Si under SiO₂ (started beside O237), from the valence edge of Si", "note": "In HSE06 these two charges are never the lowest together. In HSE06's charge +1 and 0 the defect's rebonding has left Si83 short of a bond, about 5 Å away and 2.0 Å into the Si from interface 1, the upper (001) face of Si under SiO₂. In charge 0 an unpaired electron is centred there. A carrier on such an atom counts as staying at the defect, but the place given doesn't follow it there. A cell of twice the area moves HSE06's energy of charge +1 by +0.20 eV, so the values aren't converged to better than that.", "HSE06": 0.18, "HISS": 0.41, "TASK": 0.08, "r²SCAN": 0.05}, {"member": "25%: interstitial H, in charge 0, 1.3 Å into the amorphous SiO₂ from interface 1, the upper (001) face of Si₀.₇₅Ge₀.₂₅ under SiO₂; in charge −1, 2.2 Å into the amorphous SiO₂ from interface 1, the upper (001) face of Si₀.₇₅Ge₀.₂₅ under SiO₂ (started beside O237), from the valence edge of Si₀.₇₅Ge₀.₂₅", "note": "In HSE06 these two charges are never the lowest together. In HSE06's charge +1 and 0 the defect's rebonding has left Si83 short of a bond, about 5 Å away and 2.0 Å into the Si₀.₇₅Ge₀.₂₅ from interface 1, the upper (001) face of Si₀.₇₅Ge₀.₂₅ under SiO₂. In charge 0 an unpaired electron is centred there. A carrier on such an atom counts as staying at the defect, but the place given doesn't follow it there. A cell of twice the area moves HSE06's energy of charge +1 by +0.23 eV, so the values aren't converged to better than that.", "HSE06": -0.08, "HISS": 0.11, "TASK": -0.22, "r²SCAN": -0.2}, {"member": "50%: interstitial H, in charge 0, 1.3 Å into the amorphous SiO₂ from interface 1, the upper (001) face of Si₀.₅Ge₀.₅ under SiO₂; in charge −1, 2.2 Å into the amorphous SiO₂ from interface 1, the upper (001) face of Si₀.₅Ge₀.₅ under SiO₂ (started beside O237), from the valence edge of Si₀.₅Ge₀.₅", "note": "In HSE06 these two charges are never the lowest together. In HSE06's charge +1 and 0 the defect's rebonding has left Ge83 short of a bond, about 5 Å away and 2.0 Å into the Si₀.₅Ge₀.₅ from interface 1, the upper (001) face of Si₀.₅Ge₀.₅ under SiO₂. In charge 0 an unpaired electron is centred there. A carrier on such an atom counts as staying at the defect, but the place given doesn't follow it there. A cell of twice the area moves HSE06's energy of charge +1 by +0.29 eV, so the values aren't converged to better than that.", "HSE06": -0.11, "HISS": 0.01, "TASK": -0.29, "r²SCAN": -0.22}], "agreement": {"margin": 0.05, "HISS against HSE06": {"on_each_member's_sign": {"agree": 1, "disagree": 1, "too_close_to_tell": 1}, "on_each_pair's_order": {"agree": 2, "disagree": 0, "too_close_to_tell": 1}, "mean_difference": 0.18, "mean_absolute_difference_as_percent_of_the_mean_size": 145.9, "mean_absolute_difference_in_changes_between_members_as_percent_of_their_mean_size": 37.9}, "TASK against HSE06": {"on_each_member's_sign": {"agree": 3, "disagree": 0}, "on_each_pair's_order": {"agree": 2, "disagree": 0, "too_close_to_tell": 1}, "mean_difference": -0.14, "mean_absolute_difference_as_percent_of_the_mean_size": 113.5, "mean_absolute_difference_in_changes_between_members_as_percent_of_their_mean_size": 27.6}, "r²SCAN against HSE06": {"on_each_member's_sign": {"agree": 2, "disagree": 0, "too_close_to_tell": 1}, "on_each_pair's_order": {"agree": 2, "disagree": 0, "too_close_to_tell": 1}, "mean_difference": -0.12, "mean_absolute_difference_as_percent_of_the_mean_size": 97.3, "mean_absolute_difference_in_changes_between_members_as_percent_of_their_mean_size": 6.9}}}]}